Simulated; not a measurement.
{"property": "adsorption energy", "adsorbate": "SiMe3F", "adsorbate_name": "fluorotrimethylsilane", "adsorbate_formula": "C3H9FSi", "surface": "Ru(0001), with a quarter layer of O in hcp hollows (2×2)", "series": ["Adsorption of trimethylsilyl compounds, Me3SiX, on Ru(0001), with a quarter layer of O in hcp hollows (2×2), changing the group X", "Adsorption of SiMe3F on the metals, nitrides and oxides that meet in selective deposition, changing the surface", "Adsorption of SiMe3F on Ru(0001), changing how the surface is ended"], "definition": "The energy of the slab with one adsorbate, less those of the relaxed clean slab and the free adsorbate, so that a negative one means binding. It has no zero-point, thermal or spin–orbit term.", "method": "Plane-wave PAW DFT, with a dipole correction and Gaussian smearing of 0.2 eV, extrapolated to none. r²SCAN+rVV10 relaxed the slabs at a cutoff of 570 eV with a shifted 2×2 mesh, and their energies are single points with a shifted 3×3 mesh. rev-vdW-DF2 and vdW-DF2 each relaxed the lowest structure and its references again, with no search of its own (so a looser form may be lower in it) and with the slab scaled to its own lattice, at 510 eV (570 for vdW-DF2). The free adsorbate is in a box, at Γ with 0.01 eV of smearing, relaxed from a conformer that the learned potential OrbMol chose. The DFT code's cutoffs are the middle of a smooth edge, and its single points have its search for lower electronic states. The slab's runs have no spin.", "slab": "The slab was cut from the bulk crystal, with 4 atomic layers. The lowest 2 are held at the bulk's places. Its cell has 64 Ru and 4 O, and one adsorbate on one side, which is 0.99 per nm².", "search": "The learned potential PET-MAD with D3 and another learned potential proposed poses from 240 starts and 48 further moves. DFT took a few steps in 10 trials, and went on to relax 4. The search was for the whole molecule, and didn't look for its reactions, whose products may lie much lower. Starts were put in contact, so a barrier may lie between the gas and a structure here.", "known_errors": "This sort of face wasn't checked against measurements. On others r²SCAN+rVV10 mostly bound small adsorbates too strongly, with mean errors of 23% for atoms, radicals and CO on bare metals, 31% for other molecules there and 41% on bare conducting compounds. Against the RPA on its own structures, on Cu, Ru, Mo and TiN, r²SCAN+rVV10 bound molecules more strongly by 0.42 eV on average (44%, in 38 cases), and atoms and radicals by 0.45 eV (12%, in 17). rev-vdW-DF2 did so by 21% and 13%. In 70 random cases, two searches that were at least as thorough as this one differed by over 0.05 eV in five (by up to 1.2 eV, or about 50%), and in a sixth only one of them found a minimum with the molecule whole. So a lower structure is missed in a few per cent or more. In 25 cases, 1.3 to 2 times the area moved the energy by 0.02 eV on average (1%), and 0.19 at most. On ten metallic faces two more held layers moved CO's and O's energies by 0.06 eV on average (2%), and by 0.13 at most.", "adsorption_energy_eV": {"r²SCAN+rVV10": -0.87, "rev-vdW-DF2": -0.67, "vdW-DF2": -0.63}, "agreement": "The 3 functionals agree on the sign. They span 0.24 eV, or 28% of r²SCAN+rVV10's value.", "log10_of_the_desorption_rate_per_s": {"about": "Only an estimate, which takes the binding energy for the barrier. Its prefactor of 1e16 per second is assumed, and could be off by two or three powers of ten. Each 0.1 eV of error in the energy is about another, and r²SCAN+rVV10 mostly binds too strongly, so the true rate is probably higher, and may lie outside the range. A reaction may come first.", "150 °C": {"r²SCAN+rVV10": 6, "range_over_the_functionals": [6, 8]}, "300 °C": {"r²SCAN+rVV10": 8, "range_over_the_functionals": [8, 10]}}, "in_r²SCAN+rVV10": {"geometry": {"about": "A bond here is a distance within 0.4 Å of the sum of two covalent radii, or 0.3 Å with H.", "binding": "Its F is bonded to 1 Ru of the surface.", "bonds_to_the_surface": {"adsorbate F (which had bonds to 1 Si) to surface Ru": {"ang": [2.27], "bond_index_ICOBI": [0.11]}}, "height_of_its_lowest_F_over_the_outermost_O_ang": 1.05, "its_most_changed_bonds_free_and_adsorbed_ang": {"Si–F": [[1.61, 1.652]]}, "largest_move_in_the_slab_but_for_H_ang": {"Ru": 0.02}, "shortest_distance_to_its_periodic_images_ang": 5.94}, "parts_of_the_energy_eV": {"straining_the_slab": 0.01, "straining_the_adsorbate": 0.05, "between_its_periodic_images_without_the_slab": 0.0, "joining_the_two_in_those_shapes": -0.93}, "rVV10's_term_within_the_whole_eV": -0.42, "bader_charges_e": {"net_on_the_adsorbate's_atoms": 0.01, "at_its_closest_bonds_before_and_after": {"adsorbate F (which had bonds to 1 Si)": [-0.88, -0.88], "surface Ru": [-0.01, 0.13]}}, "dipole_of_the_free_adsorbate_debye": 1.78, "work_function_clean_and_covered_eV": [5.29, 4.25], "d_band_centre_of_the_clean_site_from_the_fermi_level_eV": {"Ru": -1.64}, "other_relaxed_structures": [{"binding": "1 of its H is bonded to 1 Ru of the surface.", "closest_bonds": ["adsorbate H (which had bonds to 1 C) to surface Ru, 2.01 Å"], "energy_from_the_same_zero_eV": -0.74}], "structure": {"about": "In Å, from the slab's nearest atom, with z along the outward normal.", "cell_ang": [[10.788, 0.0, 0.0], [-5.394, 9.343, 0.0], [0.0, 0.0, 28.0]], "adsorbate": ["Si 0.02 0.52 3.79", "C 1.58 1.50 3.91", "H 2.45 0.89 3.63", "H 1.74 1.85 4.94", "H 1.55 2.37 3.26", "C -1.52 1.53 3.94", "H -1.48 2.40 3.28", "H -2.40 0.94 3.67", "H -1.65 1.89 4.97", "C 0.01 -0.99 4.87", "H -0.88 -1.59 4.68", "H 0.02 -0.72 5.93", "H 0.89 -1.61 4.67", "F 0.00 -0.11 2.26"], "nearest_atoms_of_the_slab": ["Ru 0.00 0.00 0.00", "O 0.01 3.10 1.22", "Ru 1.44 2.29 0.07", "Ru -1.43 2.30 0.07", "O -2.68 -1.56 1.21", "O 2.69 -1.55 1.21", "Ru -1.27 -2.40 0.07", "Ru 1.28 -2.39 0.07", "Ru -2.71 0.09 0.07", "Ru 2.71 0.09 0.07"]}}, "as_the_other_functionals_relaxed_it": {"rev-vdW-DF2": {"lattice_longer_by_percent": 0.5, "bond_from_its_F_to_Ru_ang": 2.3}, "vdW-DF2": {"lattice_longer_by_percent": 3.6, "bond_from_its_F_to_Ru_ang": 2.41}}, "orbital_levels_from_the_vacuum_eV": {"about": "An empty level within 1.2 eV of the vacuum is left out.", "r²SCAN+rVV10": {"free_adsorbate": {"highest_filled": -7.49}}}, "runs_below": "They are those on the slab with its adsorbate, and any that ran out of memory. The references' had like inputs, and are left out with their warnings. The first steps were stopped after six on purpose, which the DFT code can call a failure.", "run_times": ["relaxations with a learned potential, and not DFT (82 atoms): 27 s on one shared H100.", "search for poses with the learned potential PET-MAD-S 1.6.0 and D3 (82 atoms): 1,015 s on 16 vCPUs (AMD EPYC).", "r²SCAN+rVV10 first steps from several poses in the DFT code, 3 runs (82 atoms): 1,502 to 2,752 s each on 8 vCPUs (Intel Xeon).", "r²SCAN+rVV10 relaxation, 3 runs (82 atoms): 79 to 1,876 s each on 8 vCPUs (AMD EPYC, Intel Xeon).", "r²SCAN+rVV10 single point, 4 runs (82 atoms): 339 to 855 s each on 8 vCPUs (AMD EPYC, Intel Xeon).", "rev-vdW-DF2 relaxation (82 atoms): 216 s on 8 vCPUs (Intel Xeon).", "rev-vdW-DF2 single point (82 atoms): 139 s on 8 vCPUs (AMD EPYC).", "vdW-DF2 relaxation (82 atoms): 2,597 s on 8 vCPUs (Intel Xeon).", "vdW-DF2 single point (82 atoms): 111 s on 8 vCPUs (AMD EPYC)."]}